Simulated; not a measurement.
{"formula": "SrCoNi2", "space_group": "R-3m", "property": "magnetic ground state among collinear orders", "method": {"name": "r²SCAN", "program": "dft", "known_error": "On metals of V to Ni other than oxides and halides in our tests, it told rightly whether a magnet has a net moment or is an antiferromagnet in 82 of 96, made strong magnets' net moments 14% too large on average, and gave moments to 13 of 22 that have no magnetic order. Its competing phases and elements may have used any of our builds. Put on one zero, their energies agreed within 0.13 meV per atom in nine of ten, but about one magnetic run in fifty ended in another state."}, "notes": ["The moments are spins alone, and a site's is that within a sphere whose radius is about 0.4 of its atom's shortest bond.", "r²SCAN puts the magnetic metals Cr, Fe and Co too low in energy beside many of their compounds, so one that has been made can seem unstable, most of all where that element is among its competing phases.", "Plain r²SCAN's moments in the antiferromagnetic metals that we tested were about right where the measured ones are large, but 1 to 2 μB too high where those are about 2 μB or less. Plain r²SCAN also gives moments, small or large, to many metals that have no magnetic order."], "caution": "Some of these results are doubtful; see the notes after them.", "structure": {"cell": {"a": 4.05, "c": 15.686}, "sites": [["Sr", "3a", 0, 0, 0], ["Co", "3b", 0, 0, 0.5], ["Ni", "6c", 0, 0, 0.1862]], "relaxed_in": "r²SCAN", "starting_structure": "a calculated one from the Alexandria database"}, "values": {"magnetic_order": "antiferromagnetic", "kind_of_order_is_decided_in_this_method": false, "net_moment_μB_per_formula_unit": 0.0, "site_moments_μB": {"Co": [1.95, -1.95], "Ni": [0.56, -0.56]}, "list_of_orders": [{"order": "the ground state's order (spins opposed in none of the Co–Co pairs at 4.05 Å, all at 5.75 Å, none at 7.01 Å and all at 7.03 Å)", "energy_meV_per_magnetic_atom": -3.1}, {"order": "spins opposed in none of the Co–Co pairs at 4.05 Å, half at 5.75 Å, none at 7.01 Å and half at 7.03 Å", "energy_meV_per_magnetic_atom": -1.5}, {"order": "parallel spins", "energy_meV_per_magnetic_atom": 0}, {"order": "spins opposed in 2/3 of the Co–Co pairs at 4.05 Å, 1/3 at 5.75 Å, 1/3 at 7.01 Å and 2/3 at 7.03 Å", "energy_meV_per_magnetic_atom": 56}]}, "ground_state": {"method": "r²SCAN", "program": "dft", "energy_above_hull_meV_per_atom": 50}, "notes_on_the_results": {"notes": ["By their coarse meshes of k-points, the list's energies can be several meV off.", "The magnetic order is undecided, since the lowest states are too close to rank with confidence. One of them has a net moment of 2.6 μB per formula unit, and the values are for another. Spins are parallel out to 4.72 Å, and opposed in all of the Co–Ni pairs at 4.92 Å and in all of the Ni–Ni pairs at 5.17 Å. The spins form alternating (001) layers, 5.2 Å apart.", "This is the lowest state found from eight collinear starts. The list's distances and energies, per Co or Ni atom, are from rougher runs with fewer k-points, on the structure relaxed from parallel spins. With the two compared states relaxed and with the full k-points, this state lies 3.9 meV per Co or Ni atom below parallel spins. The list leaves out further states, from +57 up."]}}